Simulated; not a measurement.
{"formula": "(NH4)2Mn3(P2O7)2·2H2O", "space_group": "P2_1/c", "property": "electric field gradients and quadrupole couplings", "method": {"name": "r²SCAN+U+rVV10 (U = 1.7 eV on Mn)", "program": "dft", "known_error": "In our tests on 74 crystals, none a known magnet or with a U, 83 quadrupole couplings lay typically 10% from the measured ones, but small ones can be far off, and in four salts with nearly degenerate d orbitals Fe's Mössbauer splittings were mostly 1.6 to 3 times too large."}, "notes": ["The gradients are for atoms at rest. Vzz is the tensor's principal value of largest size. A coupling is the size of eQVzz/h, for the isotope's tabulated quadrupole moment Q (Stone, IAEA, INDC(NDS)-0833, 2021). A site's number counts its element's sites in the structure's order.", "The gradients are those of the magnetic state, whose order, uneven filling of the orbitals or slight distortion can give a site a gradient or an asymmetry that the structure's symmetry forbids. Where it makes a site's atoms differ, the largest is given. An NQR line leaves out the hyperfine field of that order, which would split it.", "Our tests had no ²H, and no ¹⁴N in a molecule. Where water or a CH₃, NH₃ or NH₄ group turns, a measured coupling is an average, and can be far smaller.", "The remaining notes are on the crystal's structure and ground state.", "In our tests on oxides of divalent Mn or Ni, the gap in r²SCAN with a U was mostly too narrow, by up to 1.8 eV.", "r²SCAN+U+rVV10 can choose the wrong magnetic order, or give one to a crystal that really has none."], "caution": "Some of these results are doubtful; see the notes after them.", "values": {"sites": {"N": {"Vzz_1e21_V_per_m2": -1.25, "asymmetry": 0.98, "isotope": "14N", "quadrupole_coupling_size_MHz": 0.617, "highest_NQR_line_MHz": 0.614}, "H1": {"Vzz_1e21_V_per_m2": 2.97, "asymmetry": 0.13, "isotope": "2H", "quadrupole_coupling_size_MHz": 0.205, "highest_NQR_line_MHz": 0.161}, "H2": {"Vzz_1e21_V_per_m2": 3.08, "asymmetry": 0.02, "isotope": "2H", "quadrupole_coupling_size_MHz": 0.213, "highest_NQR_line_MHz": 0.161}, "H3": {"Vzz_1e21_V_per_m2": 3.27, "asymmetry": 0.13, "isotope": "2H", "quadrupole_coupling_size_MHz": 0.226, "highest_NQR_line_MHz": 0.177}, "H4": {"Vzz_1e21_V_per_m2": 2.45, "asymmetry": 0.03, "isotope": "2H", "quadrupole_coupling_size_MHz": 0.169, "highest_NQR_line_MHz": 0.128}, "H5": {"Vzz_1e21_V_per_m2": 3.37, "asymmetry": 0.02, "isotope": "2H", "quadrupole_coupling_size_MHz": 0.233, "highest_NQR_line_MHz": 0.176}, "H6": {"Vzz_1e21_V_per_m2": 2.3, "asymmetry": 0.03, "isotope": "2H", "quadrupole_coupling_size_MHz": 0.159, "highest_NQR_line_MHz": 0.12}, "Mn1": {"Vzz_1e21_V_per_m2": 2.58, "asymmetry": 0.6, "Vzz_axis": "at 83° to its shortest bond (to O)", "isotope": "55Mn", "quadrupole_coupling_size_MHz": 20.6, "highest_NQR_line_MHz": 5.82}, "Mn2": {"Vzz_1e21_V_per_m2": -2.28, "asymmetry": 0.92, "Vzz_axis": "towards a neighbouring O", "isotope": "55Mn", "quadrupole_coupling_size_MHz": 18.2, "highest_NQR_line_MHz": 4.88}, "P1": {"Vzz_1e21_V_per_m2": 6.04, "asymmetry": 0.2}, "P2": {"Vzz_1e21_V_per_m2": 6.38, "asymmetry": 0.27}, "O1": {"Vzz_1e21_V_per_m2": 9.11, "asymmetry": 0.45, "isotope": "17O", "quadrupole_coupling_size_MHz": 5.64, "highest_NQR_line_MHz": 1.63}, "O2": {"Vzz_1e21_V_per_m2": 8.38, "asymmetry": 0.65, "isotope": "17O", "quadrupole_coupling_size_MHz": 5.19, "highest_NQR_line_MHz": 1.45}, "O3": {"Vzz_1e21_V_per_m2": 8.43, "asymmetry": 0.41, "isotope": "17O", "quadrupole_coupling_size_MHz": 5.22, "highest_NQR_line_MHz": 1.52}, "O4": {"Vzz_1e21_V_per_m2": 9.13, "asymmetry": 0.47, "isotope": "17O", "quadrupole_coupling_size_MHz": 5.65, "highest_NQR_line_MHz": 1.63}, "O5": {"Vzz_1e21_V_per_m2": 12.6, "asymmetry": 0.56, "isotope": "17O", "quadrupole_coupling_size_MHz": 7.78, "highest_NQR_line_MHz": 2.21}, "O6": {"Vzz_1e21_V_per_m2": -12.8, "asymmetry": 0.73, "isotope": "17O", "quadrupole_coupling_size_MHz": 7.91, "highest_NQR_line_MHz": 2.19}, "O7": {"Vzz_1e21_V_per_m2": 8.44, "asymmetry": 0.37, "isotope": "17O", "quadrupole_coupling_size_MHz": 5.22, "highest_NQR_line_MHz": 1.53}, "O8": {"Vzz_1e21_V_per_m2": 8.04, "asymmetry": 0.14, "isotope": "17O", "quadrupole_coupling_size_MHz": 4.98, "highest_NQR_line_MHz": 1.49}}}, "structure": {"cell": {"a": 9.343, "b": 8.236, "c": 9.431, "beta": 99.05}, "sites": [["N", "4e", 0.4306, 0.2369, 0.0225], ["H", "4e", 0.2231, 0.033, 0.7436], ["H", "4e", 0.352, 0.1917, 0.5547], ["H", "4e", 0.3805, -0.0079, 0.714], ["H", "4e", 0.4334, 0.1253, 0.0745], ["H", "4e", 0.4111, 0.2192, 0.9144], ["H", "4e", 0.4678, 0.7094, 0.9473], ["Mn", "2a", 0, 0, 0], ["Mn", "4e", 0.1379, 0.6394, 0.0023], ["P", "4e", 0.0993, 0.2001, 0.2887], ["P", "4e", 0.3016, 0.5568, 0.7331], ["O", "4e", 0.0054, 0.2048, 0.1413], ["O", "4e", 0.0432, 0.0787, 0.3886], ["O", "4e", 0.133, 0.1356, 0.8576], ["O", "4e", 0.186, 0.6243, 0.615], ["O", "4e", 0.255, 0.1311, 0.2584], ["O", "4e", 0.2785, 0.5034, 0.1679], ["O", "4e", 0.3041, 0.642, 0.8764], ["O", "4e", 0.4498, 0.5419, 0.6898]], "relaxed_in": "r²SCAN+U+rVV10 (U = 1.7 eV on Mn)", "starting_structure": "a measured one from the Crystallography Open Database"}, "ground_state": {"method": "r²SCAN+U+rVV10", "program": "dft", "energy_above_hull_meV_per_atom": 0, "magnetic_order": "ferrimagnetic", "kind_of_order_is_decided_in_this_method": false}, "notes_on_the_results": {"notes": ["By Löwdin's projections, Mn1's d orbitals hold 5.20 electrons, and dxy + dx²−y² − (dxz + dyz)/2 − dz² is +0.01, with z along the axis of Vzz; Mn2's d orbitals hold 5.20 electrons, and dxy + dx²−y² − (dxz + dyz)/2 − dz² is −0.01, with z along the axis of Vzz. These counts move charge from anions to cations, so they compare only between sites with like neighbours, and to about 0.03 electron. A positive imbalance makes Vzz more positive, but uneven p orbitals, which aren't counted, often outweigh it.", "Where the asymmetry is near 1, Vzz's sign and axis say little.", "The remaining notes are on the crystal's structure and ground state.", "The magnetic order is undecided, since the lowest states are too close to rank with confidence."]}, "run_times": {"this_property": ["r²SCAN+U+rVV10 single point with electric field gradients (74 atoms, 60 k-points, spin-polarised): 2.1 min on 16 vCPUs (AMD EPYC).", "r²SCAN+U+rVV10 single point (74 atoms, 60 k-points, spin-polarised): 2.4 min on 16 vCPUs (AMD EPYC).", "Together these used 72 vCPU-minutes."]}}